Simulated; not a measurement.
{"property": "migration barrier of a dopant or an impurity", "host": "SnO", "host_structure": "tetragonal", "guest": "As", "defect": "interstitial As", "charge": -1, "unpaired_electrons": 0, "choice_of_charge": "A rough first look in r²SCAN tried the charges +5, +3, +1 and −1, and set aside +5, for which it had no lowest form that held its carriers. This one was taken as the lowest of the rest over part of the gap. It needn't be the stable one at a given Fermi level.", "definition": "The highest point of the lowest path that was found on which the guest can travel without end in at least one direction, counted from the defect's lowest form (a form is a relaxed local minimum), at a fixed charge and spin. As for diffusion in equilibrium, the path needn't pass through that form, though a guest that starts there has to get out of it first. The guest may take a host atom's site while that atom stays beside it (within 3.3 Å for the lowest form, unless the path has a lower one, and about 4.7 Å on the way, or 0.3 Å more in the larger cell). It leaves out the energy to form the defect, and any trapping at others.", "method": "Plane-wave PAW DFT in our DFT code, on the host's r²SCAN lattice, with the supercell fixed and all atoms free. Forms were relaxed from many starts and joined by climbing-image elastic bands, in r²SCAN at 420 eV, in 64 sites with one mean-value k-point. The search then went on from its low forms and hops in 216 sites with one mean-value k-point. In all it took 84 relaxations and 64 bands in r²SCAN. r²SCAN's barrier is from single points on the deciding structures, at 520 eV with 2×2×2 k-points. HSE06's adds to each of those the change from r²SCAN to HSE06 in the 64-site cell, where both relaxed the forms and the bands. HSE06 had no search of its own. The barrier has no spin polarisation. Single points at 420 eV, with the searches' k-points, then tested the lowest form and the highest saddle against r²SCAN's triplet and, if that lay under 2.5 eV above, against a start with opposite spins. Warnings about magnetism can come from those. A charged cell has a uniform background, and no correction, which would nearly cancel in a barrier. There is no zero-point, thermal, spin–orbit or added dispersion term.", "known_errors": "Against measured barriers of interstitials, r²SCAN missed 13 in covalent semiconductors, mostly silicon, by 0.11 eV on average (at worst 0.75 too low); 5 of H, Li and He in TiO₂, SnO₂ and In₂O₃ by 0.42 eV on average (at worst 1.15 too low); and 10 loosely measured ones, most in nitrides, by 0.43 eV on average (at worst 1.15 too low). HSE06 did about as well. None was of a halogen or in HfO₂, ZrO₂ or Al₂O₃, and a measured barrier can include trapping or be along a harder direction. The search can miss a lower form or path. A second one, with other random starts and twice the effort, moved 3 of 97 barriers by over 0.1 eV. VASP, on the same structures, came within 0.02 eV of 18 r²SCAN barriers of closed-shell defects in hosts with a gap, on average, and 0.11 at worst.", "migration_barrier_eV": {"r2SCAN": 0.92, "HSE06": 0.97}, "r2SCAN_barrier_is_for_travel": "within the (0 0 1) plane", "directions": {"about": "These are r²SCAN's as relaxed, and those by extent count from form A. Directions and planes are in the conventional cell, and stand for their equivalents, which together may span more dimensions than one path does. All but the lowest had a lighter search, and so are upper bounds.", "r2SCAN_barriers_by_extent_of_travel_eV": {"within the (0 0 1) plane": 0.92, "in all three dimensions": 1.69}}, "path": {"about": "Structures and energies here are r²SCAN's as relaxed, before the final single points, and energies count from form A. A letter stands for all of a form's copies by symmetry, and a hop may be taken either way. Up to five of the lowest forms are listed, with those on the path. Other atoms than those named may lie well off their sites.", "forms": {"A": {"r2SCAN_energy_eV": 0.0, "is": "As between the sites. Nearest to the guest are 1 Sn at 2.40 Å and 4 Sn at 2.88 to 2.89 Å."}, "B": {"r2SCAN_energy_eV": 0.29, "is": "As between the sites. Nearest to the guest are 1 Sn at 2.45 Å, 3 Sn at 2.73 to 2.87 Å and 2 O at 2.90 to 2.91 Å."}, "C": {"r2SCAN_energy_eV": 0.62, "is": "As on a site of O, with a displaced O atom 3.3 Å from it. Nearest to the guest are 4 Sn at 2.62 to 2.63 Å and 5 O at 3.15 to 3.27 Å."}, "D": {"r2SCAN_energy_eV": 0.64, "is": "As on a site of O, with a displaced O atom 3.2 Å from it. Nearest to the guest are 4 Sn at 2.61 to 2.64 Å and 5 O at 3.14 to 3.24 Å."}, "E": {"r2SCAN_energy_eV": 1.2, "is": "As 0.4 Å from a site of O, with a displaced O atom 1.8 Å from it. Nearest to the guest are 1 O at 1.79 Å."}}, "hops": [{"hop": 1, "between": ["A", "A"], "largest_moves": "As by 2.8 Å", "r2SCAN_energies_along_it_eV": [0.0, 0.1, 0.58, 0.92, 0.69, 0.22, 0.07, 0.0], "is_the_highest": true}], "a_sequence_of_hops_that_repeats": [1], "at_the_highest_saddle": "Nearest to the guest are 2 Sn at 2.53 Å and 4 Sn at 3.14 to 3.15 Å."}, "r2SCAN_as_relaxed_by_sites_in_the_supercell_eV": {"64": 1.0, "216": 0.92, "64, for the larger cell's form and saddle": 1.0}, "structures": {"about": "The cells are the host's r²SCAN ones. The atoms are those within 4.5 Å of the guest, in Å from it, as r²SCAN relaxed them. The saddle needn't lie beside the lowest form.", "space_group": "P4/nmm (129)", "conventional_cell_ang": [[3.808, 0.0, 0.0], [0.0, 3.808, 0.0], [0.0, 0.0, 4.94]], "supercell_ang": [[-11.423, 11.423, 0.0], [-11.423, -11.423, 0.0], [11.423, 0.0, 14.819]], "lowest_form": ["As 0.00 0.00 0.00", "Sn 0.00 -0.01 2.40", "Sn 1.90 1.89 -1.06", "Sn -1.90 1.89 -1.06", "Sn 1.90 -1.90 -1.06", "Sn -1.90 -1.90 -1.06", "O 0.00 1.96 -2.29", "O -1.96 0.00 -2.29", "O 1.96 0.00 -2.29", "O 0.00 -1.96 -2.29", "Sn 0.00 0.00 -3.38", "O 0.00 1.92 3.17", "O 1.93 -0.01 3.16", "O -1.93 -0.01 3.16", "O 0.00 -1.94 3.16", "Sn 0.00 3.72 1.72", "Sn -3.73 -0.01 1.72", "Sn 3.73 -0.01 1.72", "Sn 0.00 -3.74 1.72"], "highest_saddle": ["As 0.00 0.00 0.00", "Sn 1.14 1.14 -1.95", "Sn -1.14 -1.14 1.95", "Sn -2.63 0.99 -1.40", "Sn 2.63 -0.99 1.40", "Sn 0.99 -2.63 -1.40", "Sn -0.99 2.64 1.40", "O -0.85 1.10 -2.87", "O 0.85 -1.10 2.87", "O 1.11 -0.86 -2.87", "O -1.10 0.86 2.87", "O -2.75 -0.86 -2.58", "O -0.86 -2.75 -2.58", "O 2.75 0.86 2.58", "O 0.86 2.75 2.58", "Sn -0.91 -0.91 -3.83", "Sn 0.91 0.91 3.83", "Sn -2.73 -2.73 -1.35", "Sn 2.73 2.73 1.35", "O 1.07 3.03 -2.93", "O -1.07 -3.02 2.93", "O 3.02 1.07 -2.93", "O -3.02 -1.07 2.94"]}, "warnings_in_any_run_including_those_set_aside": {"cutoff_below_recommended": "The cutoff of 420 eV is below the recommended 500 eV.", "neb_end_point": "The last end point has a residual force of 0.127 eV/Å, so the barrier from this end point is underestimated.", "barrier_in_doubt": "The path is highest at an end point, so it has no barrier, to the accuracy of force_tolerance.", "lost_moment": "An atom or the cell lost its initial magnetic moment.", "gap_may_close": "The band gap may be spurious or overestimated because this calculation uses exact exchange with too few k-points."}, "run_times": ["a first look at one charge, with several r²SCAN relaxations side by side, in our DFT code (65 atoms): 167 s on 16 vCPUs (AMD EPYC).", "a stretch of the search, which is many r²SCAN relaxations and elastic bands, in our DFT code, 4 runs (65 to 217 atoms): 1,434 to 6,996 s each on 16 vCPUs (AMD EPYC, Intel Xeon).", "r²SCAN single point, in our DFT code, 2 runs (65 atoms): 19 to 20 s each on 16 vCPUs (AMD EPYC).", "r²SCAN single point, at the higher cutoff and on the finer mesh, in our DFT code, 2 runs (217 atoms): 375 to 390 s each on 16 vCPUs (AMD EPYC).", "relaxations in r²SCAN and then in HSE06, in our DFT code (65 atoms): 123 s on 16 vCPUs (AMD EPYC).", "elastic bands in r²SCAN and then in HSE06, with their ends' relaxations, in our DFT code (65 atoms): 488 s on 16 vCPUs (AMD EPYC).", "HSE06 single point, in our DFT code (65 atoms): 54 s on 16 vCPUs (AMD EPYC).", "r²SCAN single points that test a closed shell against spin-polarised states, in our DFT code (217 atoms): 696 s on 16 vCPUs (AMD EPYC).", "r²SCAN and HSE06 single points that test a closed shell against spin-polarised states, in our DFT code, 2 runs (65 atoms): 302 to 329 s each on 16 vCPUs (AMD EPYC)."]}